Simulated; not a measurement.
{"pair": "Si–Sr", "atomic_numbers": [14, 38], "series": ["Short-range repulsion between Si and another atom", "Short-range repulsion between Sr and another atom"], "about": "The energy of two neutral atoms as they're pushed together, over that of the separate atoms in the same method. It sets how an ion scatters and slows in plasma etching, sputtering and implantation. Each value is that of the lowest electronic state found with the nuclei at rest. A real collision can be too fast to stay in that state, and can eject electrons, and in a solid the neighbours change the last few eV.", "method": "All-electron calculations in PySCF, spin-unrestricted, with scalar relativity (spin-free X2C), Gaussian nuclei, density fitting and no spin–orbit coupling. The basis is Dyall's uncontracted all-electron triple-zeta one, to which we added even-tempered diffuse functions, and d and f functions in its gaps. It has no counterpoise correction. Of the functionals, r²SCAN is the main one, and only ωB97M-V has a term for dispersion.", "search": "At each distance r²SCAN searched the spins and the numbers of filled σ, π, δ and φ orbitals, in the like double-zeta basis, with real orbitals and the symmetry C2v. It moved one electron at a time, tried the neighbouring distances' configurations and orbitals, and tried opposite spins on the two atoms. The other methods ranked up to twelve of its configurations within 2 eV of its lowest, in that basis. Its own lowest few and each of theirs were then run in the triple-zeta basis, where each method gives its lowest. They all start from r²SCAN's orbitals, so they can miss a state that it puts higher or lacks, as where Hartree–Fock would part the two spins further, or slide into another of the same symmetry. No solution's stability was tested, so one may be a saddle point, and too high. For each free atom, up to eight within 2 eV were run in every method. A d-block atom was also run from every high-spin filling of its s and d orbitals, and of their hybrids. Under about 100 eV, Hartree–Fock then made a like search of its own for the pair, and gives the lower of its two results. MP2 and CCSD(T) weren't run on that search's states.", "correlated_methods": "CCSD(T) is unrestricted MP2 in the triple-zeta basis, plus the difference between CCSD(T) and MP2 in the double-zeta one, without its highest empty orbitals. For the pair it's the lowest over the configurations that are lowest in r²SCAN, ωB97M-V or MP2. A run with an amplitude over 0.6 has broken down, and isn't counted, for the pair or for an atom. CCSD(T) also needs the same Hartree–Fock determinant in both bases. So under 100 eV it isn't given where a jump in the difference between their MP2 correlation energies suggests otherwise, as at about 0.2% of points. MP2 and CCSD(T) correlate the outer 32 of the 52 electrons, and are given only at distances where a gap still lies between those and the rest. In MP2 tests of four heavy pairs that freeze shallow shells, that raised the repulsion by up to 4% at 20 to 110 eV, and by up to 16% at a few eV.", "formulas": "ZBL, Kr–C and Molière aren't calculations of this pair. They're the general screened Coulomb formulas that simulators of sputtering and implantation use, with the last two on Firsov's screening length, as in SDTrimSP's manual (Mutzke et al., report IPP 2019-02).", "numerical_checks": "A sample of 89 pairs was searched again, about twice as widely. Atoms with open d shells are the hardest to search, and there is one such atom in 39 of those pairs, and two in 14. Of the sample's 1845 distances, the second search was over 0.05 eV lower at 5 (at worst by 0.08 eV, for Mg–La at 2.2 Å, or 4% of its energy of 2.11 eV), and the first at 4 (at worst by 0.12 eV, for Br–Zr at 2 Å, or 7.1% of its energy of -1.67 eV). At 24 test geometries of 12 pairs, a much finer grid, exact integrals on the same density, and dropping fewer nearly dependent functions each moved r²SCAN's repulsion by at most 0.004 eV, and at most 0.7%.", "lab_check": "This sort of pair hasn't been checked against measurements, which we have only for pairs of noble gases. Pairs of noble gases missed our check against 26 curves of 14 pairs, which were fitted to the scattering of fast beams between 1954 and 1974, and mostly come from one review (Leonas, Sov. Phys. Usp. 15, 266 (1973)). At the middles of those curves, from 0.4 to 78 eV, r²SCAN's closest approach is off by a mean 5.4% (the mark was 5%, the signed mean is +3.7% and the worst 13%), CCSD(T)'s by 5.4% and the ZBL formula's by 9.7%. In its changes between pairs, of a mean 0.61 Å, r²SCAN is off by 21% (the mark was a third), with the right sign in 219 of the 222 over 0.1 Å.", "free_atoms_in_r²SCAN": {"Si": {"spin": 2, "highest_filled_level_eV": -4.9}, "Sr": {"spin": 0, "highest_filled_level_eV": -3.58}}, "energies_eV": [{"distance_Å": 0.2, "r²SCAN": 9966.0, "LDA": 9947.4, "PBE0": 9963.3, "ωB97M-V": 9968.1, "Hartree–Fock": 9982.4, "ZBL": 9730.8, "Kr–C": 9704.7, "Molière": 9409.6}, {"distance_Å": 0.25, "r²SCAN": 6152.9, "LDA": 6138.3, "PBE0": 6150.8, "ωB97M-V": 6154.8, "Hartree–Fock": 6165.4, "MP2": 6157.8, "CCSD(T)": 6159.4, "ZBL": 6025.8, "Kr–C": 6072.1, "Molière": 6004.2}, {"distance_Å": 0.3, "r²SCAN": 4004.9, "LDA": 3992.9, "PBE0": 4003.1, "ωB97M-V": 4006.6, "Hartree–Fock": 4014.5, "MP2": 4008.1, "CCSD(T)": 4009.3, "ZBL": 3947.7, "Kr–C": 4019.6, "Molière": 4090.4}, {"distance_Å": 0.35, "r²SCAN": 2746.6, "LDA": 2736.0, "PBE0": 2745.2, "ωB97M-V": 2748.3, "Hartree–Fock": 2755.5, "MP2": 2749.2, "CCSD(T)": 2750.4, "ZBL": 2696.5, "Kr–C": 2769.2, "Molière": 2917.3}, {"distance_Å": 0.4, "r²SCAN": 1972.9, "LDA": 1963.3, "PBE0": 1971.9, "ωB97M-V": 1974.6, "Hartree–Fock": 1982.2, "MP2": 1975.6, "CCSD(T)": 1976.9, "ZBL": 1903.0, "Kr–C": 1966.2, "Molière": 2150.2}, {"distance_Å": 0.45, "r²SCAN": 1462.8, "LDA": 1454.1, "PBE0": 1462.2, "ωB97M-V": 1464.5, "Hartree–Fock": 1473.2, "MP2": 1465.5, "CCSD(T)": 1467.0, "ZBL": 1378.8, "Kr–C": 1430.0, "Molière": 1623.2}, {"distance_Å": 0.5, "r²SCAN": 1090.5, "LDA": 1083.2, "PBE0": 1090.0, "ωB97M-V": 1091.9, "Hartree–Fock": 1099.3, "MP2": 1092.1, "CCSD(T)": 1093.4, "ZBL": 1020.9, "Kr–C": 1060.8, "Molière": 1247.6}, {"distance_Å": 0.6, "r²SCAN": 613.7, "LDA": 608.4, "PBE0": 613.3, "ωB97M-V": 614.3, "Hartree–Fock": 619.2, "MP2": 613.9, "CCSD(T)": 614.3, "ZBL": 589.0, "Kr–C": 612.6, "Molière": 765.4}, {"distance_Å": 0.7, "r²SCAN": 373.2, "LDA": 369.1, "PBE0": 373.2, "ωB97M-V": 374.0, "Hartree–Fock": 377.6, "MP2": 373.7, "CCSD(T)": 374.0, "ZBL": 358.0, "Kr–C": 372.1, "Molière": 486.1}, {"distance_Å": 0.8, "r²SCAN": 243.4, "LDA": 240.7, "PBE0": 243.7, "ωB97M-V": 244.8, "Hartree–Fock": 247.6, "MP2": 244.4, "CCSD(T)": 245.0, "ZBL": 226.1, "Kr–C": 234.8, "Molière": 316.0}, {"distance_Å": 0.9, "r²SCAN": 165.9, "LDA": 163.7, "PBE0": 166.2, "ωB97M-V": 167.3, "Hartree–Fock": 170.2, "MP2": 167.2, "CCSD(T)": 167.8, "ZBL": 147.1, "Kr–C": 152.7, "Molière": 208.9}, {"distance_Å": 1.0, "r²SCAN": 114.6, "LDA": 112.2, "PBE0": 114.8, "ωB97M-V": 115.4, "Hartree–Fock": 118.9, "MP2": 115.3, "CCSD(T)": 115.9, "ZBL": 98.06, "Kr–C": 101.6, "Molière": 139.9}, {"distance_Å": 1.1, "r²SCAN": 77.25, "LDA": 75.19, "PBE0": 77.38, "ωB97M-V": 77.9, "Hartree–Fock": 81.71, "MP2": 77.92, "CCSD(T)": 78.47, "ZBL": 66.7, "Kr–C": 68.86, "Molière": 94.62}, {"distance_Å": 1.2, "r²SCAN": 51.56, "LDA": 49.85, "PBE0": 51.71, "ωB97M-V": 52.16, "Hartree–Fock": 55.6, "MP2": 52.26, "CCSD(T)": 52.78, "ZBL": 46.17, "Kr–C": 47.31, "Molière": 64.55}, {"distance_Å": 1.3, "r²SCAN": 34.27, "LDA": 32.89, "PBE0": 34.47, "ωB97M-V": 34.86, "Hartree–Fock": 37.97, "MP2": 35.03, "CCSD(T)": 35.51, "ZBL": 32.47, "Kr–C": 32.88, "Molière": 44.35}, {"distance_Å": 1.4, "r²SCAN": 22.8, "LDA": 21.68, "PBE0": 23.03, "ωB97M-V": 23.37, "Hartree–Fock": 26.24, "MP2": 23.61, "CCSD(T)": 24.06, "ZBL": 23.17, "Kr–C": 23.05, "Molière": 30.65}, {"distance_Å": 1.5, "r²SCAN": 15.21, "LDA": 14.28, "PBE0": 15.47, "ωB97M-V": 15.78, "Hartree–Fock": 18.46, "MP2": 16.06, "CCSD(T)": 16.47, "ZBL": 16.76, "Kr–C": 16.28, "Molière": 21.29}, {"distance_Å": 1.6, "r²SCAN": 10.17, "LDA": 9.384, "PBE0": 10.44, "ωB97M-V": 10.75, "Hartree–Fock": 13.27, "MP2": 11.03, "CCSD(T)": 11.41, "ZBL": 12.27, "Kr–C": 11.56, "Molière": 14.86}, {"distance_Å": 1.8, "r²SCAN": 4.477, "LDA": 3.877, "PBE0": 4.766, "ωB97M-V": 5.064, "Hartree–Fock": 7.339, "MP2": 5.344, "CCSD(T)": 5.644, "ZBL": 6.795, "Kr–C": 5.92, "Molière": 7.314}, {"distance_Å": 2.0, "r²SCAN": 1.839, "LDA": 1.336, "PBE0": 2.106, "ωB97M-V": 2.379, "Hartree–Fock": 4.196, "MP2": 2.663, "CCSD(T)": 2.866, "ZBL": 3.912, "Kr–C": 3.075, "Molière": 3.647}, {"distance_Å": 2.2, "r²SCAN": 0.156, "LDA": -0.085, "PBE0": 0.497, "ωB97M-V": 1.024, "Hartree–Fock": 1.818, "MP2": 1.243, "CCSD(T)": 1.337, "ZBL": 2.325, "Kr–C": 1.616, "Molière": 1.836}, {"distance_Å": 2.4, "r²SCAN": -0.88, "LDA": -1.101, "PBE0": -0.639, "ωB97M-V": -0.137, "Hartree–Fock": 0.116, "MP2": -0.197, "CCSD(T)": -0.093, "ZBL": 1.418, "Kr–C": 0.856, "Molière": 0.932}, {"distance_Å": 2.6, "r²SCAN": -1.604, "LDA": -1.738, "PBE0": -1.354, "ωB97M-V": -0.883, "Hartree–Fock": -0.804, "MP2": -0.956, "CCSD(T)": -0.866, "ZBL": 0.883, "Kr–C": 0.457, "Molière": 0.477}], "closest_approach": {"about": "The turning point of a head-on collision with that energy in the centre-of-mass frame, by interpolating each method's energies.", "values": [{"energy_eV": 1, "distance_Å": {"r²SCAN": 2.088, "LDA": 2.039, "PBE0": 2.129, "ωB97M-V": 2.204, "Hartree–Fock": 2.284, "MP2": 2.232, "CCSD(T)": 2.243, "ZBL": 2.547, "Kr–C": 2.351, "Molière": 2.379}, "formulas'_errors_in_%_of_r²SCAN's_distance": {"ZBL": 22.0, "Kr–C": 12.6, "Molière": 13.9}, "of_the_methods_but_Hartree–Fock": {"spread_in_%_of_r²SCAN's_distance": 9.8, "against_ZBL": "all stop the atoms closer together"}}, {"energy_eV": 3, "distance_Å": {"r²SCAN": 1.898, "LDA": 1.855, "PBE0": 1.919, "ωB97M-V": 1.939, "Hartree–Fock": 2.093, "MP2": 1.966, "CCSD(T)": 1.987, "ZBL": 2.101, "Kr–C": 2.008, "Molière": 2.057}, "formulas'_errors_in_%_of_r²SCAN's_distance": {"ZBL": 10.7, "Kr–C": 5.8, "Molière": 8.4}, "of_the_methods_but_Hartree–Fock": {"spread_in_%_of_r²SCAN's_distance": 7.0, "against_ZBL": "all stop the atoms closer together"}}, {"energy_eV": 10, "distance_Å": {"r²SCAN": 1.604, "LDA": 1.585, "PBE0": 1.611, "ωB97M-V": 1.619, "Hartree–Fock": 1.693, "MP2": 1.627, "CCSD(T)": 1.637, "ZBL": 1.668, "Kr–C": 1.643, "Molière": 1.711}, "formulas'_errors_in_%_of_r²SCAN's_distance": {"ZBL": 4.0, "Kr–C": 2.4, "Molière": 6.7}, "of_the_methods_but_Hartree–Fock": {"spread_in_%_of_r²SCAN's_distance": 3.2, "against_ZBL": "all stop the atoms closer together"}}, {"energy_eV": 30, "distance_Å": {"r²SCAN": 1.333, "LDA": 1.322, "PBE0": 1.334, "ωB97M-V": 1.337, "Hartree–Fock": 1.363, "MP2": 1.339, "CCSD(T)": 1.343, "ZBL": 1.323, "Kr–C": 1.326, "Molière": 1.406}, "formulas'_errors_in_%_of_r²SCAN's_distance": {"ZBL": -0.7, "Kr–C": -0.5, "Molière": 5.5}, "of_the_methods_but_Hartree–Fock": {"spread_in_%_of_r²SCAN's_distance": 1.6, "against_ZBL": "they disagree on the sign"}}, {"energy_eV": 100, "distance_Å": {"r²SCAN": 1.035, "LDA": 1.029, "PBE0": 1.036, "ωB97M-V": 1.037, "Hartree–Fock": 1.047, "MP2": 1.037, "CCSD(T)": 1.038, "ZBL": 0.995, "Kr–C": 1.004, "Molière": 1.086}, "formulas'_errors_in_%_of_r²SCAN's_distance": {"ZBL": -3.9, "Kr–C": -3.0, "Molière": 4.9}, "of_the_methods_but_Hartree–Fock": {"spread_in_%_of_r²SCAN's_distance": 0.9, "against_ZBL": "all stop the atoms farther apart"}}, {"energy_eV": 300, "distance_Å": {"r²SCAN": 0.749, "LDA": 0.747, "PBE0": 0.75, "ωB97M-V": 0.75, "Hartree–Fock": 0.753, "MP2": 0.75, "CCSD(T)": 0.75, "ZBL": 0.738, "Kr–C": 0.746, "Molière": 0.812}, "formulas'_errors_in_%_of_r²SCAN's_distance": {"ZBL": -1.6, "Kr–C": -0.5, "Molière": 8.4}, "of_the_methods_but_Hartree–Fock": {"spread_in_%_of_r²SCAN's_distance": 0.5, "against_ZBL": "all stop the atoms farther apart"}}, {"energy_eV": 1000, "distance_Å": {"r²SCAN": 0.515, "LDA": 0.513, "PBE0": 0.515, "ωB97M-V": 0.515, "Hartree–Fock": 0.516, "MP2": 0.515, "CCSD(T)": 0.515, "ZBL": 0.504, "Kr–C": 0.51, "Molière": 0.544}, "formulas'_errors_in_%_of_r²SCAN's_distance": {"ZBL": -2.2, "Kr–C": -0.9, "Molière": 5.7}, "of_the_methods_but_Hartree–Fock": {"spread_in_%_of_r²SCAN's_distance": 0.3, "against_ZBL": "all stop the atoms farther apart"}}, {"energy_eV": 3000, "distance_Å": {"r²SCAN": 0.3377, "LDA": 0.3372, "PBE0": 0.3376, "ωB97M-V": 0.3378, "Hartree–Fock": 0.3381, "MP2": 0.3378, "CCSD(T)": 0.3379, "ZBL": 0.3355, "Kr–C": 0.3389, "Molière": 0.3457}, "formulas'_errors_in_%_of_r²SCAN's_distance": {"ZBL": -0.6, "Kr–C": 0.4, "Molière": 2.4}, "of_the_methods_but_Hartree–Fock": {"spread_in_%_of_r²SCAN's_distance": 0.2, "against_ZBL": "all stop the atoms farther apart"}}]}, "momentum_transfer_cross_section": {"about": "The classical scattering integral of 1 − cos θ over the impact area, at that energy in the centre-of-mass frame, by our own quadrature. A calculated curve counts only where it's positive, so the pair's attraction is left out. The nuclear stopping is the energy that the moving atom loses to one at rest, integrated over the impact area, and so is that area times half its loss in a head-on collision. It's for the elements' mean masses, and leaves out electronic stopping.", "values": [{"energy_eV": 100, "area_Å²": {"r²SCAN": 3.98, "LDA": 3.93, "PBE0": 3.98, "ωB97M-V": 3.99, "Hartree–Fock": 4.08, "MP2": 3.99, "CCSD(T)": 4.0, "ZBL": 3.71, "Kr–C": 3.78, "Molière": 4.36}, "formulas'_errors_in_%_of_r²SCAN's_area": {"ZBL": -6.7, "Kr–C": -5.0, "Molière": 9.7}, "nuclear_stopping": {"Si on Sr": {"energy_in_the_laboratory_eV": 132, "eV_Å²": {"r²SCAN": 193.0, "ZBL": 180.0}}, "Sr on Si": {"energy_in_the_laboratory_eV": 412, "eV_Å²": {"r²SCAN": 603.0, "ZBL": 563.0}}}}, {"energy_eV": 300, "area_Å²": {"r²SCAN": 2.25, "LDA": 2.24, "PBE0": 2.25, "ωB97M-V": 2.26, "Hartree–Fock": 2.28, "MP2": 2.26, "CCSD(T)": 2.26, "ZBL": 2.11, "Kr–C": 2.16, "Molière": 2.56}, "formulas'_errors_in_%_of_r²SCAN's_area": {"ZBL": -6.3, "Kr–C": -4.1, "Molière": 13.6}, "nuclear_stopping": {"Si on Sr": {"energy_in_the_laboratory_eV": 396, "eV_Å²": {"r²SCAN": 328.0, "ZBL": 308.0}}, "Sr on Si": {"energy_in_the_laboratory_eV": 1236, "eV_Å²": {"r²SCAN": 1020.0, "ZBL": 960.0}}}}, {"energy_eV": 1000, "area_Å²": {"r²SCAN": 1.07, "LDA": 1.06, "PBE0": 1.07, "ωB97M-V": 1.07, "Hartree–Fock": 1.07, "MP2": 1.07, "CCSD(T)": 1.07, "ZBL": 1.03, "Kr–C": 1.06, "Molière": 1.24}, "formulas'_errors_in_%_of_r²SCAN's_area": {"ZBL": -3.3, "Kr–C": -0.8, "Molière": 15.9}, "nuclear_stopping": {"Si on Sr": {"energy_in_the_laboratory_eV": 1321, "eV_Å²": {"r²SCAN": 518.0, "ZBL": 501.0}}, "Sr on Si": {"energy_in_the_laboratory_eV": 4120, "eV_Å²": {"r²SCAN": 1620.0, "ZBL": 1560.0}}}}, {"energy_eV": 3000, "area_Å²": {"r²SCAN": 0.498, "LDA": 0.496, "PBE0": 0.498, "ωB97M-V": 0.498, "Hartree–Fock": 0.5, "MP2": 0.498, "CCSD(T)": 0.499, "ZBL": 0.483, "Kr–C": 0.495, "Molière": 0.541}, "formulas'_errors_in_%_of_r²SCAN's_area": {"ZBL": -2.9, "Kr–C": -0.5, "Molière": 8.7}, "nuclear_stopping": {"Si on Sr": {"energy_in_the_laboratory_eV": 3962, "eV_Å²": {"r²SCAN": 725.0, "ZBL": 704.0}}, "Sr on Si": {"energy_in_the_laboratory_eV": 12359, "eV_Å²": {"r²SCAN": 2260.0, "ZBL": 2200.0}}}}]}, "electronic_states": {"about": "In r²SCAN. The screening is the energy as a share of the bare nuclei's repulsion. The spin is the excess of electrons with one spin over those with the other, or 2S. Where S² is well over S(S + 1), the determinant mixes several spin states, and its spin needn't be the true ground state's. Other methods' spins are given where their lowest configuration's differs. A dipole is positive if the second atom's end is. The next configuration's energy is over the lowest's, and is given only where one that was run lies within 1 eV. It has to differ in its numbers of σ, π, δ or φ electrons, or of doubly filled orbitals.", "values": [{"distance_Å": 0.2, "screening": 0.26, "electrons": "22 σ, 22 π, 8 δ", "spin": 2, "S²": 2.0, "highest_filled_level_eV": -2.49, "dipole_D": 1.19, "starts_tried": 11}, {"distance_Å": 0.25, "screening": 0.201, "electrons": "22 σ, 22 π, 8 δ", "spin": 2, "S²": 2.01, "highest_filled_level_eV": -5.15, "dipole_D": 1.24, "next_configuration_eV": 0.1, "starts_tried": 14}, {"distance_Å": 0.3, "screening": 0.157, "electrons": "22 σ, 22 π, 8 δ", "spin": 2, "S²": 2.01, "highest_filled_level_eV": -4.75, "dipole_D": 1.11, "next_configuration_eV": 0.55, "starts_tried": 14}, {"distance_Å": 0.35, "screening": 0.125, "electrons": "22 σ, 22 π, 8 δ", "spin": 2, "S²": 2.0, "highest_filled_level_eV": -4.76, "dipole_D": 1.39, "starts_tried": 12}, {"distance_Å": 0.4, "screening": 0.103, "electrons": "22 σ, 22 π, 8 δ", "spin": 2, "S²": 2.0, "highest_filled_level_eV": -4.51, "dipole_D": 1.75, "starts_tried": 14}, {"distance_Å": 0.45, "screening": 0.0859, "electrons": "22 σ, 22 π, 8 δ", "spin": 2, "S²": 2.0, "highest_filled_level_eV": -3.65, "dipole_D": 1.88, "starts_tried": 18}, {"distance_Å": 0.5, "screening": 0.0712, "electrons": "22 σ, 22 π, 8 δ", "spin": 2, "S²": 2.01, "highest_filled_level_eV": -3.18, "dipole_D": 1.85, "next_configuration_eV": 0.77, "starts_tried": 25}, {"distance_Å": 0.6, "screening": 0.0481, "electrons": "24 σ, 20 π, 8 δ", "spin": 0, "S²": 0.0, "highest_filled_level_eV": -3.94, "dipole_D": 3.75, "next_configuration_eV": 0.6, "starts_tried": 17}, {"distance_Å": 0.7, "screening": 0.0341, "electrons": "24 σ, 21 π, 7 δ", "spin": 2, "S²": 2.01, "highest_filled_level_eV": -3.56, "dipole_D": 4.62, "spin_in_other_methods": {"LDA": 0, "PBE0": 0, "ωB97M-V": 0, "Hartree–Fock": 4, "MP2": 0, "CCSD(T)": 0}, "next_configuration_eV": 0.05, "starts_tried": 24}, {"distance_Å": 0.8, "screening": 0.0254, "electrons": "24 σ, 22 π, 6 δ", "spin": 4, "S²": 6.03, "highest_filled_level_eV": -4.2, "dipole_D": 4.97, "starts_tried": 20}, {"distance_Å": 0.9, "screening": 0.0195, "electrons": "24 σ, 22 π, 6 δ", "spin": 4, "S²": 6.03, "highest_filled_level_eV": -3.83, "dipole_D": 4.37, "starts_tried": 18}, {"distance_Å": 1.0, "screening": 0.015, "electrons": "24 σ, 24 π, 4 δ", "spin": 0, "S²": 0.0, "highest_filled_level_eV": -3.61, "dipole_D": 4.24, "spin_in_other_methods": {"Hartree–Fock": 4}, "next_configuration_eV": 0.17, "starts_tried": 18}, {"distance_Å": 1.1, "screening": 0.0111, "electrons": "24 σ, 24 π, 4 δ", "spin": 0, "S²": 0.0, "highest_filled_level_eV": -3.6, "dipole_D": 4.34, "starts_tried": 15}, {"distance_Å": 1.2, "screening": 0.00808, "electrons": "24 σ, 24 π, 4 δ", "spin": 0, "S²": 0.0, "highest_filled_level_eV": -3.62, "dipole_D": 4.7, "starts_tried": 14}, {"distance_Å": 1.3, "screening": 0.00582, "electrons": "24 σ, 24 π, 4 δ", "spin": 0, "S²": 0.0, "highest_filled_level_eV": -3.65, "dipole_D": 5.19, "starts_tried": 14}, {"distance_Å": 1.4, "screening": 0.00417, "electrons": "24 σ, 24 π, 4 δ", "spin": 0, "S²": 0.0, "highest_filled_level_eV": -3.64, "dipole_D": 5.71, "starts_tried": 14}, {"distance_Å": 1.5, "screening": 0.00298, "electrons": "24 σ, 24 π, 4 δ", "spin": 0, "S²": 0.0, "highest_filled_level_eV": -3.58, "dipole_D": 6.19, "starts_tried": 14}, {"distance_Å": 1.6, "screening": 0.00212, "electrons": "24 σ, 24 π, 4 δ", "spin": 0, "S²": 0.0, "highest_filled_level_eV": -3.49, "dipole_D": 6.62, "starts_tried": 14}, {"distance_Å": 1.8, "screening": 0.00105, "electrons": "24 σ, 24 π, 4 δ", "spin": 0, "S²": 0.0, "highest_filled_level_eV": -3.26, "dipole_D": 7.37, "next_configuration_eV": 0.89, "starts_tried": 16}, {"distance_Å": 2.0, "screening": 0.00048, "electrons": "24 σ, 24 π, 4 δ", "spin": 0, "S²": 0.0, "highest_filled_level_eV": -3.03, "dipole_D": 8.18, "spin_in_other_methods": {"Hartree–Fock": 2}, "next_configuration_eV": 0.15, "starts_tried": 19}, {"distance_Å": 2.2, "screening": 4.48e-05, "electrons": "25 σ, 23 π, 4 δ", "spin": 2, "S²": 2.01, "highest_filled_level_eV": -3.16, "dipole_D": 6.01, "next_configuration_eV": 0.4, "starts_tried": 17}, {"distance_Å": 2.4, "screening": -0.000276, "electrons": "26 σ, 22 π, 4 δ", "spin": 2, "S²": 2.56, "highest_filled_level_eV": -3.43, "dipole_D": 2.99, "next_configuration_eV": 0.17, "starts_tried": 18}, {"distance_Å": 2.6, "screening": -0.000544, "electrons": "26 σ, 22 π, 4 δ", "spin": 2, "S²": 2.58, "highest_filled_level_eV": -3.59, "dipole_D": 3.69, "next_configuration_eV": 0.27, "starts_tried": 20}]}, "convergence_with_the_basis": [{"distance_Å": 0.35, "r²SCAN_eV": {"double_zeta": 2770.0, "triple_zeta": 2746.6, "quadruple_zeta": 2745.0}, "triple_over_quadruple_in_%": 0.1}, {"distance_Å": 0.8, "r²SCAN_eV": {"double_zeta": 245.0, "triple_zeta": 243.4, "quadruple_zeta": 243.0}, "triple_over_quadruple_in_%": 0.1}, {"distance_Å": 1.3, "r²SCAN_eV": {"double_zeta": 34.57, "triple_zeta": 34.27, "quadruple_zeta": 34.21}, "triple_over_quadruple_in_%": 0.2}, {"distance_Å": 1.8, "r²SCAN_eV": {"double_zeta": 4.602, "triple_zeta": 4.477, "quadruple_zeta": 4.442}, "triple_over_quadruple_in_%": 0.8}], "against_VASP": {"about": "How close VASP's PAW files can come. These are other runs than those above: r²SCAN without spin and with Fermi smearing of 0.3 eV, for the pair and its atoms, so that both codes treat spin and occupations alike. The values are free energies. VASP had its PBE-made files, a cubic box of 11 Å and the stated cutoff. Its error is against PySCF with all electrons, and includes those of its frozen cores, its overlapping spheres, its cutoff and its box, and that of PySCF's basis. The box's reached 3.5% in tests with Cs, at 3 eV. VASP's error is given as a percentage only where the all-electron repulsion is over 3 eV. A null is a run that didn't converge or finish, as VASP's may not where its spheres overlap far.", "values": [{"distance_Å": 0.8, "all_electrons_eV": 244.2, "VASP_eV": {"Si and Sr_sv at 400 eV": 165.4, "Si_sv_GW and Sr_sv_GW at 900 eV": 317.5}, "error_in_%": {"Si and Sr_sv at 400 eV": -32.3, "Si_sv_GW and Sr_sv_GW at 900 eV": 30.0}}, {"distance_Å": 0.9, "all_electrons_eV": 166.9, "VASP_eV": {"Si and Sr_sv at 400 eV": 122.4, "Si_sv_GW and Sr_sv_GW at 900 eV": 205.6}, "error_in_%": {"Si and Sr_sv at 400 eV": -26.7, "Si_sv_GW and Sr_sv_GW at 900 eV": 23.2}}, {"distance_Å": 1.0, "all_electrons_eV": 114.3, "VASP_eV": {"Si and Sr_sv at 400 eV": 89.88, "Si_sv_GW and Sr_sv_GW at 900 eV": 130.3}, "error_in_%": {"Si and Sr_sv at 400 eV": -21.4, "Si_sv_GW and Sr_sv_GW at 900 eV": 14.0}}, {"distance_Å": 1.1, "all_electrons_eV": 77.1, "VASP_eV": {"Si and Sr_sv at 400 eV": 64.4, "Si_sv_GW and Sr_sv_GW at 900 eV": 82.24}, "error_in_%": {"Si and Sr_sv at 400 eV": -16.5, "Si_sv_GW and Sr_sv_GW at 900 eV": 6.7}}, {"distance_Å": 1.2, "all_electrons_eV": 51.44, "VASP_eV": {"Si and Sr_sv at 400 eV": 45.27, "Si_sv_GW and Sr_sv_GW at 900 eV": 52.47}, "error_in_%": {"Si and Sr_sv at 400 eV": -12.0, "Si_sv_GW and Sr_sv_GW at 900 eV": 2.0}}, {"distance_Å": 1.3, "all_electrons_eV": 34.15, "VASP_eV": {"Si and Sr_sv at 400 eV": 31.45, "Si_sv_GW and Sr_sv_GW at 900 eV": 34.18}, "error_in_%": {"Si and Sr_sv at 400 eV": -7.9, "Si_sv_GW and Sr_sv_GW at 900 eV": 0.1}}, {"distance_Å": 1.4, "all_electrons_eV": 22.67, "VASP_eV": {"Si and Sr_sv at 400 eV": 21.68, "Si_sv_GW and Sr_sv_GW at 900 eV": 22.7}, "error_in_%": {"Si and Sr_sv at 400 eV": -4.4, "Si_sv_GW and Sr_sv_GW at 900 eV": 0.1}}, {"distance_Å": 1.5, "all_electrons_eV": 15.07, "VASP_eV": {"Si and Sr_sv at 400 eV": 14.83, "Si_sv_GW and Sr_sv_GW at 900 eV": 15.2}, "error_in_%": {"Si and Sr_sv at 400 eV": -1.6, "Si_sv_GW and Sr_sv_GW at 900 eV": 0.8}}, {"distance_Å": 1.6, "all_electrons_eV": 10.01, "VASP_eV": {"Si and Sr_sv at 400 eV": 10.05, "Si_sv_GW and Sr_sv_GW at 900 eV": 10.15}, "error_in_%": {"Si and Sr_sv at 400 eV": 0.4, "Si_sv_GW and Sr_sv_GW at 900 eV": 1.3}}, {"distance_Å": 1.8, "all_electrons_eV": 4.247, "VASP_eV": {"Si and Sr_sv at 400 eV": 4.356, "Si_sv_GW and Sr_sv_GW at 900 eV": 4.308}, "error_in_%": {"Si and Sr_sv at 400 eV": 2.6, "Si_sv_GW and Sr_sv_GW at 900 eV": 1.5}}, {"distance_Å": 2.0, "all_electrons_eV": 1.411, "VASP_eV": {"Si and Sr_sv at 400 eV": 1.484, "Si_sv_GW and Sr_sv_GW at 900 eV": 1.451}}]}, "run_times": ["a free atom's levels in PySCF, in r²SCAN and then Hartree–Fock, to choose its frozen core, 2 runs (1 atoms): 2 to 3 s each on 16 vCPUs (AMD EPYC).", "all-electron runs of a free atom in PySCF: a search of its configurations in r²SCAN, and then LDA, PBE0, ωB97M-V, Hartree–Fock, MP2 and CCSD(T), 2 runs (1 atoms): 12 to 43 s each on 16 vCPUs (AMD EPYC).", "all-electron runs of the pair at each distance in PySCF: a search of its configurations in r²SCAN, and then LDA, PBE0, ωB97M-V, Hartree–Fock, MP2 and CCSD(T) (2 atoms): 2,572 s on 32 vCPUs (AMD EPYC).", "a search of the pair's configurations, in all-electron Hartree–Fock in PySCF (2 atoms): 789 s on 16 vCPUs (AMD EPYC).", "all-electron r²SCAN single points without spin in PySCF, of the pair and its atoms (2 atoms): 67 s on 16 vCPUs (AMD EPYC)."]}